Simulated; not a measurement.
{"formula": "Er6CoBr10", "space_group": "P-1", "property": "surface energy and band edges", "of": {"face": "(0 0 1)", "termination": "Br, with Br at 0.91 Å and Br at 1.56 Å beneath it as cut"}, "method": {"name": "r²SCAN+rVV10 on a slab", "program": "our DFT code", "known_error": "Magnets with a gap are untested, and on ten faces of other crystals ionisation energies were on average 0.8 eV too low in r²SCAN and 0.4 eV off in HSE06, and up to 1.7 and 1.1 too low."}, "notes": ["The slab was started in the crystal's magnetic order, and no other was tried at the face.", "The cut breaks 3.3 Er–Br (2.97 Å) bonds per nm², for the two new faces together.", "The slab's atoms weren't shaken in DFT, so any distortion that orders the orbitals at the face may have been missed. In our tests with a U on six faces whose ions have a choice of orbitals, shaking lowered two surface energies, by 12 and 23%.", "The band edges leave out the 4f levels of Er, which may really lie in the gap and set the ionisation energy or the affinity.", "The slab is bare and stoichiometric. A learned potential (PET-OMat) chose its cut and starting positions, from which r²SCAN+rVV10 relaxed it, with its middle held. A reconstruction may have been missed.", "The remaining notes are on the crystal's structure and ground state.", "Er is calculated as trivalent, with its 4f electrons held in the core, so their moment and levels are left out. Its PAW file is pslibrary's, regenerated with an added f projector that was set by agreement with VASP.", "r²SCAN+rVV10 can choose the wrong magnetic order, or give one to a crystal that really has none."], "caution": "The crystal's structure or ground state is in some doubt; see the notes after the results.", "structure": {"cell": {"a": 7.11, "b": 8.77, "c": 8.919, "alpha": 108.28, "beta": 97.33, "gamma": 105.54}, "sites": [["Er", "2i", 0.0289, 0.7131, 0.9134], ["Er", "2i", 0.1201, 0.0433, 0.7517], ["Er", "2i", 0.3629, 0.1362, 0.1775], ["Co", "1a", 0, 0, 0], ["Br", "2i", 0.088, 0.3739, 0.8204], ["Br", "2i", 0.2064, 0.7325, 0.6442], ["Br", "2i", 0.2656, 0.0899, 0.4661], ["Br", "2i", 0.3597, 0.4648, 0.2771], ["Br", "2i", 0.4499, 0.8141, 0.0893]], "relaxed_in": "r²SCAN+rVV10", "starting_structure": "a calculated one from the Materials Project", "slab": {"atoms": 51, "thickness_A": 24.7, "surface_cell": {"a": 7.11, "b": 8.77, "gamma": 105.5}}}, "values": {"surface_energy_J_per_m2": 0.21, "ionisation_energy_eV": 4.1, "electron_affinity_eV": 3.84, "gap_at_face_eV": 0.26, "tensile_surface_stress_averaged_over_directions_N_per_m": 0.0, "outer_atoms_move_out_from_slab_middle_A": {"Br": -0.04}}, "ground_state": {"method": "r²SCAN+rVV10", "program": "our DFT code", "energy_above_hull_meV_per_atom": 0, "magnetic_order_without_4f_moments": "ferromagnetic", "kind_of_order_is_decided_in_this_method": false}, "notes_on_the_results": {"notes": ["A calculation of the band edges in HSE06 failed, since the slab's spins changed in one of its runs.", "The remaining notes are on the crystal's structure and ground state.", "The magnetic order is undecided, since the lowest states are too close to rank with confidence.", "The gap depends on the order: in r²SCAN+rVV10 and on the same k-points, another state, with opposed spins and no net moment, has a gap that is 0.11 eV wider.", "In r²SCAN+rVV10, a gap as narrow as this crystal's is often half the real one, or less."]}, "run_times": {"this_property": ["The learned potential PET-OMat, first guess at the structure, which DFT may not use (17 atoms): 10 s on 4 vCPUs (Intel Xeon).", "The learned potential PET-OMat, screening and relaxations of candidate slabs, 4 runs: from 32 s (at most 96 atoms, 1 face) to 4.3 min (at most 200 atoms, 5 faces) on 16 vCPUs, summing to 9.3 min.", "Our DFT code, r²SCAN+rVV10 relaxation in a fixed cell, 6 runs (spin-polarised, cell with vacuum): from 2.8 min (34 atoms, 12 k-points, 5 steps) to 14 min (85 atoms, 8 k-points, 4 steps) on 16 vCPUs (Intel Xeon), summing to 31 min.", "Our DFT code, r²SCAN+rVV10 single point, 12 runs (spin-polarised): from 34 s (17 atoms, 80 k-points) to 9.1 min (85 atoms, 8 k-points, cell with vacuum) on 16 vCPUs, summing to 28 min.", "Our DFT code, r²SCAN+rVV10 single point with band energies, 5 runs (spin-polarised): from 14 s (17 atoms, 18 k-points, bands at 1 k-point) to 18 min (85 atoms, 8 k-points, bands at 17 k-points, cell with vacuum) on 16 vCPUs (Intel Xeon), summing to 32 min.", "Our DFT code, HSE06 single point with band energies, 3 runs (17 atoms, 18 k-points, spin-polarised): from 14 min to 23 min (both of those: bands at 5 k-points) on 16 vCPUs, summing to 57 min.", "Our DFT code, PBEsol+U single point, 4 runs (17 atoms, 8 k-points, spin-polarised): 32 to 34 s each on 4 vCPUs (AMD EPYC), summing to 2.2 min.", "Our DFT code, PBEsol+U search for the lowest filling of the orbitals (17 atoms, 8 k-points, spin-polarised, light settings): 22 s on 4 vCPUs (AMD EPYC).", "Our DFT code, HSE06 single point, 2 runs (34 atoms, 6 k-points, spin-polarised, cell with vacuum): 2.4 to 2.9 h each on 16 vCPUs (Intel Xeon).", "Our DFT code, HSE06 single point, unfinished (51 atoms, 6 k-points, spin-polarised, cell with vacuum): 5.0 h on 32 vCPUs (Intel Xeon).", "Together these used 287 vCPU-hours.", "These runs were for 3 cuts of its faces together."]}}